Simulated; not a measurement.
{"layers_of": "N(CH3)3", "formula": "C3H9N", "series": "Only the coverage changes.", "face": "η₂-CuAl(001)", "about": "Part of a network of reactions for the thermal atomic layer deposition of CuAl on itself. The slab was cut from the crystal at rev-vdW-DF2's lattice (a = 12.064, b = 4.085, c = 6.914 Å), and is 11.3 Å thick, with its lowest 70% of atoms held and Al and Cu outermost. That cell is monoclinic, with β = 124.9°. In rev-vdW-DF2 it had the lowest surface energy of 43 endings of 6 low-index faces that aren't polar, each in its smallest cell, at chemical potentials midway between those of the film's equilibria with its two neighbouring solids. In rev-vdW-DF2's tests of this slab with Cl, CO and an adatom, a finer k-mesh than the energies' moved an energy of adsorption by up to 0.02 eV (1.6%), a wider cell (where the site was the same) by 0.01 eV (1.1%), and more held layers by 0.05 eV (3.6%), where the percentages are of those energies' mean size. The film is taken to be this form of the crystal, though it may grow in another, or be amorphous.", "method": "Plane-wave PAW DFT in our DFT code. rev-vdW-DF2 made the structures and vibrations, from starts that learned potentials proposed, and r²SCAN+rVV10, optB88-vdW and RPBE are single points on those structures. optB88-vdW is close kin to rev-vdW-DF2, so their agreement shows little. RPBE has no dispersion, so it binds large fragments too weakly, to the slab and to each other. A star marks what is adsorbed. Energies are electronic, with no zero-point energy unless they say so. PET-MAD ran with D3 dispersion. The slab is Al60Cu55, with its lowest 80 atoms held, in a cell of 1.23 nm² by 30 Å, with a dipole correction. Its k-mesh is 2×2 shifted for structures and 3×3 shifted for energies, which are extrapolated from a Gaussian smearing of 0.2 eV. Each energy had a search for lower electronic states. rev-vdW-DF2's also tested for a magnet, and the other methods have spin only where it found one. Each layer is the lowest that was found with every copy whole and touching the slab, and with no atom of the slab over about 1.8 Å from its site. It has to repeat with the cell, so an order that doesn't fit is missed. Copies may not come within bonding distance, of about 1.25 single bonds, except by metal, Si or B atoms, or as bare P. Nothing here tests a layer against breaking up, or against a compound of the film.", "known_errors": ["Against 9 binding energies of H, O and small molecules on Ru, Rh and Ir, derived from measurements, the mean absolute error was 0.33 eV (29% of the mean size) in rev-vdW-DF2, 0.49 (43%) in r²SCAN+rVV10, 0.33 (29%) in optB88-vdW and 0.29 (25%) in RPBE. In rev-vdW-DF2, all of them were too strong. RPBE's error is mostly that of NH₃ and two alkanes, which it binds too weakly or not at all. In rev-vdW-DF2, 7 differences between them of over 0.2 eV (0.61 on average) were 25% off, and 100% had the right sign. So rev-vdW-DF2 missed our pass mark (0.2 eV and 25%, with differences under 50% off and 85% right in sign). Trends between faces are barely tested. No measured case had a halogen, a precursor or a large ligand, or was on Mo or a compound.", "Against the 7 densest layers seen in vacuum on Ru and Rh, the mean absolute error was 0.10 of a layer (17% of the mean size) in rev-vdW-DF2, 0.14 (23%) in r²SCAN+rVV10, 0.10 (17%) in optB88-vdW and 0.08 (14%) in RPBE. Ours end where one more molecule binds by under 30 kT, partly at assumed temperatures, and Cl's and Br's were 56% and 31% too dense in rev-vdW-DF2, though slow sticking may limit the measured ones. Against 2 measured falls of binding with coverage on Ru, the mean absolute error was 0.18 eV (41% of the mean size) in rev-vdW-DF2, 0.15 (34%) in r²SCAN+rVV10, 0.18 (40%) in optB88-vdW and 0.07 (16%) in RPBE. So rev-vdW-DF2 met our pass mark (20% in the layers, and 0.2 eV and 50% in the falls). No measured case was of a large ligand, or on Mo or a compound.", "For 42 random fragments and faces, a search twice as long from another seed differed by 0.010 eV a copy on average over 216 counts (4% of their mean change with coverage), and 0.24 at worst, where no atom of the slab had moved by over 0.8 Å. Where one had, it was 0.037 eV a copy on average over 69 counts (11% of their mean change with coverage), and 0.23 at worst.", "In 54 random cases with no spin in the narrower cells, VASP's r²SCAN+rVV10 gave the changes in a copy's mean energy with coverage within 0.011 eV of this program's on average (2.4% of their mean size), and 0.05 eV at worst."], "search": "At each count the learned potential PET-MAD began 80 to 96 relaxations, of ordered and random arrangements and of changes to the lowest. Another learned potential also ranked the lowest, with short anneals. DFT relaxed up to 4 of each count, and a lower one may exist.", "reaction": "N(CH3)3(g) → N(CH3)3*", "how_to_read": "A further copy's energy is the mean for those added since the row before. Structures have z from the clean slab's highest atom, and leave out H. Distances between copies leave out H.", "clean_face_in_rev-vdW-DF2": {"sides_Å": [[11.86, 0.0], [-5.73, 10.39]], "repeats_of_its_smallest_cell": 5, "work_function_eV": 4.09, "highest_atoms_Å": "Cu -0.30 7.53 -1.24; Cu -3.82 9.61 -1.24; Cu 3.22 5.45 -1.24; Cu 6.74 3.37 -1.24; Cu 10.25 1.30 -1.24; Cu 7.70 0.99 -1.13; Cu 4.18 3.06 -1.13; Cu 5.49 9.30 -1.13; Cu -2.85 7.22 -1.13; Cu 0.66 5.14 -1.13; Al -1.62 9.31 -0.19; Al 0.59 1.00 -0.19; Al 1.90 7.24 -0.19; Al 5.42 5.16 -0.19; Al 8.94 3.08 -0.19; Cu 0.84 9.46 -0.05; Cu 3.05 1.15 -0.05; Cu 4.36 7.38 -0.05; Cu 7.88 5.30 -0.05; Cu -0.47 3.23 -0.05; Al 5.52 1.32 0.00; Al 2.00 3.39 0.00; Al 3.31 9.63 0.00; Al 6.83 7.55 0.00; Al -1.51 5.47 0.00"}, "layers": [{"copies": 1, "per_nm²": 0.8, "each_further_copy_eV": {"rev-vdW-DF2": -1.25, "r²SCAN+rVV10": -1.38, "optB88-vdW": -1.31, "RPBE": -0.41, "range": "0.97 eV, 89% of their mean size (0.13 eV without RPBE)", "signs": "agree"}, "in_rev-vdW-DF2": {"copies_by_their_bonds": {"N to 1 Al": 1}, "bonds_to_the_slab_Å": {"N–Al": "2.15"}, "mean_bader_charge_e": -0.12, "work_function_eV": 3.18, "largest_move_of_a_slab_atom_Å": 0.25, "structure_Å": "C 10.76 -0.23 2.72; N 9.33 -0.26 2.33; C 8.65 -1.36 3.06; C 8.70 1.03 2.71"}}, {"copies": 2, "per_nm²": 1.6, "each_further_copy_eV": {"rev-vdW-DF2": -1.14, "r²SCAN+rVV10": -1.25, "optB88-vdW": -1.22, "RPBE": -0.23, "range": "1.02 eV, 106% of their mean size (0.11 eV without RPBE)", "signs": "agree"}, "mean_of_all_copies_eV": {"rev-vdW-DF2": -1.19, "r²SCAN+rVV10": -1.32, "optB88-vdW": -1.27, "RPBE": -0.32}, "in_rev-vdW-DF2": {"copies_by_their_bonds": {"N to 1 Al": 2}, "bonds_to_the_slab_Å": {"N–Al": "2.17"}, "to_the_nearest_other_copy_Å": "4.03", "mean_bader_charge_e": -0.14, "work_function_eV": 2.55, "largest_move_of_a_slab_atom_Å": 0.25, "structure_Å": "C 3.74 3.92 2.72; N 2.31 3.92 2.33; C 1.61 2.84 3.07; C 1.71 5.22 2.69; C 3.02 9.02 3.07; N 3.62 10.15 2.33; C 2.94 11.40 2.72; C 5.06 10.25 2.69"}}, {"copies": 3, "per_nm²": 2.4, "each_further_copy_eV": {"rev-vdW-DF2": -0.95, "r²SCAN+rVV10": -1.04, "optB88-vdW": -1.07, "RPBE": 0.13, "range": "1.20 eV, 150% of their mean size (0.12 eV without RPBE)", "signs": "differ, but only by RPBE's"}, "mean_of_all_copies_eV": {"rev-vdW-DF2": -1.11, "r²SCAN+rVV10": -1.22, "optB88-vdW": -1.2, "RPBE": -0.17}, "in_rev-vdW-DF2": {"copies_by_their_bonds": {"N to 1 Al": 3}, "bonds_to_the_slab_Å": {"N–Al": "2.19 to 2.24"}, "to_the_nearest_other_copy_Å": "3.74 to 3.76", "mean_bader_charge_e": -0.16, "work_function_eV": 2.11, "largest_move_of_a_slab_atom_Å": 0.36, "structure_Å": "C 0.25 6.05 2.68; N -1.18 5.98 2.33; C -1.80 4.86 3.07; C -1.84 7.25 2.72; C 2.98 11.46 2.67; N 3.60 10.16 2.33; C 2.89 9.09 3.07; C 5.02 10.18 2.73; C 5.85 3.49 2.77; N 5.17 4.73 2.36; C 3.75 4.67 2.77; C 5.82 5.87 3.05"}}], "denser_layers": "With 4 copies DFT's relaxations left no such layer: a copy rose out of contact with the slab (7 starts). So the last row is where the search ended, and a real layer may saturate before or after it.", "whether_the_methods_agree_on_further_copies": {"margin_eV": 0.05, "on_each_member's_sign": {"agree": 2, "disagree": 1}, "on_each_pair's_order": {"agree": 3, "disagree": 0}}, "run_times": ["a search for a fragment's layers with the learned potential PET-MAD (180 atoms): 1,927 s on 16 vCPUs (Intel Xeon).", "anneals by molecular dynamics, and relaxations with a learned potential, and not DFT, 4 runs (128 to 167 atoms): 92 to 128 s each on one shared H100.", "relaxations with a learned potential, and not DFT, 4 runs (128 to 167 atoms): 1 to 5 s each on one shared H100.", "rev-vdW-DF2 relaxation of a slab in our DFT code, 21 runs (115 to 167 atoms): 97 to 821 s each on 16 vCPUs (AMD EPYC, Intel Xeon).", "rev-vdW-DF2 single point on a slab in our DFT code, with a search for lower electronic states, 5 runs (115 to 154 atoms): 36 to 1,539 s each on 16 vCPUs (AMD EPYC, Intel Xeon).", "r²SCAN+rVV10 single point on a slab in our DFT code, with a search for lower electronic states, 4 runs (115 to 154 atoms): 218 to 618 s each on 16 vCPUs (AMD EPYC, Intel Xeon).", "optB88-vdW single point on a slab in our DFT code, with a search for lower electronic states, 4 runs (115 to 154 atoms): 92 to 180 s each on 16 vCPUs (AMD EPYC, Intel Xeon).", "RPBE single point on a slab in our DFT code, with a search for lower electronic states, 4 runs (115 to 154 atoms): 79 to 178 s each on 16 vCPUs (AMD EPYC, Intel Xeon)."]}